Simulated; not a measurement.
{"title": "Diffusion of Na through Ti₂N, by Ti vacancies", "series": ["Guests in Ti₂N, on the Ti site", "Na in conducting nitrides, on a metal's site"], "method": "Plane-wave PAW DFT in our DFT code, in a neutral periodic cell of the ideal crystal, of fixed size, at 0 K, with no zero-point energy or spin–orbit coupling. The learned potential PET-MAD-S 1.6 proposed starting structures, and gives none of the values. r²SCAN relaxed them with quicker settings: a 2×2×2 k-mesh, a smearing of 0.2 eV, coarser grids, larger cores for a host's late metals, and plane waves that fade out around 390 eV. r²SCAN's energies are single points at those structures, on a 6×6×6 mesh (interpolated from a coarser one) with that cutoff at 510 eV and a search for lower electronic and magnetic states, and are extrapolated from a smearing of 0.1 eV to none. PBEsol, RPBE and optB86b-vdW gave single points on the coarse mesh, with spin only where r²SCAN has moments and with those structures stretched to each one's own lattice, and take r²SCAN's correction for the mesh.", "search": "The potential found 21 forms and tried 83 paths between them. r²SCAN then made 15 relaxations, screened the saddles that could matter by single points, and made 12 climbing-image elastic bands, from bent starts. No saddle's vibrations were calculated. The search allows one vacancy, within 5.2 Å of the guest, and at most one host atom on a wrong site, so it leaves out clusters of vacancies. This is diffusion through the perfect lattice, while in a real film grain boundaries are often much faster.", "definitions": "The migration barrier is the highest saddle of the lowest path found on which the guest can travel without end, over the defect's lowest form. The pair has to travel as a whole, so the vacancy must also get round the guest, or leave it and come back. A binding energy is positive where the two attract. The activation energies are the highest saddle over the lone guest on its site, with and without the cost of making the vacancy, and hold at low temperature while few guests are paired. But where a vacancy costs less than the binding energy, most guests on these sites are paired in equilibrium, so the one with equilibrium vacancies counts from the pair, and equals the migration barrier. Clusters aren't allowed for. A guest that prefers another sort of site has to pay that difference too. A removed host atom goes to a reservoir at either of two limits. Each is where the host meets that pure element (hexagonal close-packed Ti; N₂ gas) or, if that comes first, where the other element's vacancies cost nothing. Each method has its own limits, which are named as in r²SCAN. These are outer bounds, which ignore antisites, the host's other compounds and any that the guest would form. A relaxation volume is by how much the defect would swell the crystal at a fixed shape (which the bulk modulus also assumes), and directions are on the conventional cell's three axes.", "known_errors": "Against measurements, the main method's activation energies with equilibrium vacancies, taken at a pure element's chemical potential or midway between the two and not at these records' narrower limits, were 51% off on average (2.25 eV, and at worst 101% too high, for Mo in MoSi₂) for 10 cases in TiC, ZrC, NbC, NiAl, MoSi₂, TiSi₂, CoSi₂ and TiN, and 9 were too high. That misses our mark for the values. The other functionals erred alike. The cell's size and the search's limits explain a part. The rest, which wasn't tested, is probably that real samples are off stoichiometry, and diffuse by clusters of defects or along boundaries. So diffusion in a real film may be many decades faster. The barrier wasn't checked apart from the other terms. In tests, a final mesh 1.6 times as dense moved 9 barriers by 0.01 eV on average (0.4% of their size, and 0.03 eV at most), and 21 vacancies' formation energies by 0.03 eV on average (1.4% of their size, and 0.13 eV at most). Cells of twice the size moved 14 barriers by 0.09 eV on average (3.0% of their size, and 0.39 eV at most), and 12 vacancies' formation energies by 0.07 eV on average (2.3% of their size, and 0.29 eV at most). VASP in our DFT code's place moved 7 barriers by 0.01 eV on average (0.3% of their size, and 0.02 eV at most), and 4 vacancies' formation energies by 0.01 eV on average (0.3% of their size, and 0.02 eV at most). The search can miss a lower path or form. Of 53 routes that a test searched again, twice as hard and with other potentials, 4 ended with a saddle or a resting form over 0.1 eV lower, and 2 with one that much higher, by up to 23% of the barrier. Binding energies are less sure in proportion. The denser mesh moved 7 of them by 0.03 eV on average (9% of their size, and 0.06 eV at most), and the larger cells moved 10 by 0.04 eV (10%, and 0.14 eV at most).", "host": {"name": "Ti₂N", "structure": "anti-rutile", "space_group": "P4_2/mnm (136)", "r²SCAN lattice constants, Å": [4.935, 4.935, 3.023], "r²SCAN bulk modulus, GPa": 217, "supercell": "96 sites, at least 11.57 Å from their images", "formation energy, eV per atom": {"r²SCAN": -1.47, "PBEsol": -1.47, "RPBE": -1.18, "optB86b-vdW": -1.45}, "r²SCAN chemical potentials, in eV from the pure elements'": {"Ti-rich": {"Ti": 0.0, "N": -4.4}, "N-rich": {"Ti": -2.2, "N": 0.0}}}, "values": {"migration barrier, eV": {"r²SCAN": 2.39, "PBEsol": 2.34, "RPBE": 2.24, "optB86b-vdW": 2.24}, "vacancy's formation energy, eV": {"against pure Ti": {"r²SCAN": 3.86, "PBEsol": 4.1, "RPBE": 3.46, "optB86b-vdW": 3.94}, "Ti-rich": {"r²SCAN": 3.86, "PBEsol": 4.1, "RPBE": 3.46, "optB86b-vdW": 3.94}, "N-rich": {"r²SCAN": 1.66, "PBEsol": 1.89, "RPBE": 1.69, "optB86b-vdW": 1.76}}, "activation energy with equilibrium vacancies, eV": {"Ti-rich": {"r²SCAN": 5.92, "PBEsol": 6.11, "RPBE": 5.37, "optB86b-vdW": 5.86}, "N-rich": {"r²SCAN": 3.71, "PBEsol": 3.9, "RPBE": 3.6, "optB86b-vdW": 3.69}}, "binding energy of the lowest pair, eV": {"r²SCAN": 0.34, "PBEsol": 0.33, "RPBE": 0.34, "optB86b-vdW": 0.32}, "activation energy at a fixed concentration of vacancies, eV": {"r²SCAN": 2.05, "PBEsol": 2.01, "RPBE": 1.91, "optB86b-vdW": 1.93}, "r²SCAN binding energy of a pair 4.94 Å apart, partly with the quicker settings, eV": 0.02, "the path's highest hop that moves the guest": {"in which": "the guest moves 2.79 Å", "its top over the lowest pair, eV": {"r²SCAN": 0.83, "PBEsol": 0.84, "RPBE": 0.78, "optB86b-vdW": 0.81}}, "directions": "That barrier is for travel along [0 0 1] or any equivalent. A vacancy that goes further than 5.2 Å from the guest wasn't tried, and might open more directions at that barrier.", "migration barrier in all three dimensions (an upper bound), eV": {"r²SCAN": 2.67, "PBEsol": 2.61, "RPBE": 2.49, "optB86b-vdW": 2.5}, "agreement": "r²SCAN, PBEsol, RPBE and optB86b-vdW put the migration barrier from 2.24 to 2.39 eV, a spread of 6% of r²SCAN's value."}, "rates": {"about": "Each is log₁₀ of a rate in s⁻¹, as ν exp(−E/kT) with that functional's energy. ν is 5.3 THz, the frequency in a sine-shaped well of the limiting hop's r²SCAN height, length and mass. That leaves out the entropy and the number of equivalent hops, which can add two or more decades, and an error of 0.1 eV is 0.75 decades at 400 °C.", "one pair's passages over the highest saddle": {"100 °C": {"r²SCAN": -19.6, "PBEsol": -18.8, "RPBE": -17.6, "optB86b-vdW": -17.5}, "400 °C": {"r²SCAN": -5.2, "PBEsol": -4.8, "RPBE": -4.1, "optB86b-vdW": -4.1}, "800 °C": {"r²SCAN": 1.5, "PBEsol": 1.8, "RPBE": 2.2, "optB86b-vdW": 2.2}}}, "the lowest form, in r²SCAN": {"form": "The guest is on a site of Ti, 0.12 Å from its centre. Empty site: Ti (2.9 Å from the guest).", "guest's nearest atoms' distances, Å": {"N": [2.15, 2.22, 2.25]}, "guest's moment, μB": 0.0, "relaxation volume, Å³": 2.5, "atoms around the guest (x y z from it, Å)": "N -1.52 -1.52 0.08; N 1.22 1.22 -1.41; N 1.05 1.05 1.69; Ti 2.03 2.03 0.20; Ti -0.40 2.50 -1.41; Ti 2.50 -0.40 -1.41; Ti -2.49 -0.50 -1.42; Ti -0.50 -2.50 -1.42; Ti -2.49 -0.49 1.59; Ti -0.49 -2.50 1.59; Ti -0.43 2.49 1.65; Ti 2.49 -0.43 1.65; Ti 0.03 0.03 3.17"}, "the highest saddle, in r²SCAN": {"on a hop in which": "an atom of Ti moves 2.92 Å", "that atom's nearest atoms' distances, Å": {"N": [1.97, 2.24, 2.54], "Ti": [2.52]}, "guest's nearest atoms' distances, Å": {"N": [2.16, 2.19, 2.25]}, "guest's moment, μB": 0.01, "relaxation volume, Å³": 2.3, "atoms around the guest (x y z from it, Å)": "N -1.53 -1.52 0.00; N 1.10 1.08 1.56; N 1.07 1.26 -1.52; Ti 1.41 -0.46 -2.41; Ti 2.06 2.02 -0.01; Ti -2.44 -0.46 -1.51; Ti -0.50 -2.49 1.50; Ti -2.51 -0.48 1.50; Ti -0.41 2.50 1.55; Ti -0.50 -2.52 -1.50; Ti -0.46 2.52 -1.51; Ti 2.51 -0.43 1.56; Ti 0.04 0.04 3.07"}, "path": {"about": "Energies here are r²SCAN's with the quicker settings, over form A, which is the lowest with the final ones. These hops can be repeated without end, and each round advances the guest by 3.02 Å along [0 0 1] on average.", "forms": {"A": {"energy, eV": 0.0, "form": "The guest is on a site of Ti, 0.12 Å from its centre. Empty site: Ti (2.9 Å from the guest)."}, "B": {"energy, eV": 0.14, "form": "The guest is on a site of Ti, 0.29 Å from its centre. Empty site: Ti (2.7 Å from the guest)."}, "C": {"energy, eV": 0.16, "form": "The guest is on a site of Ti, 0.05 Å from its centre. Empty site: Ti (2.8 Å from the guest)."}}, "hops": [{"from": "A", "to": "B", "in which": "an atom of Ti moves 2.92 Å", "top, eV": 2.4}, {"from": "B", "to": "C", "in which": "an atom of Ti moves 2.81 Å", "top, eV": 2.29}, {"from": "C", "to": "B", "in which": "an atom of Ti moves 2.81 Å", "top, eV": 2.29}, {"from": "B", "to": "A", "in which": "an atom of Ti moves 2.92 Å", "top, eV": 2.4}, {"from": "A", "to": "A", "in which": "the guest moves 2.79 Å", "top, eV": 0.82}]}, "run_times": ["r²SCAN relaxation of the perfect supercell, in our DFT code (96 atoms): 59 s on 16 vCPUs (AMD EPYC).", "r²SCAN single points at the full cutoff, on the fine mesh with a search for lower electronic states, and on the coarse mesh, in our DFT code, 10 runs (95 to 96 atoms): 547 to 4,092 s each on 16 vCPUs (AMD EPYC, Intel Xeon).", "single points in PBEsol, RPBE, optB86b-vdW, in our DFT code, 4 runs (95 to 96 atoms): 85 to 5,043 s each on 8 vCPUs (AMD EPYC, Intel Xeon).", "relaxations of a reference crystal or molecule in each functional, in our DFT code, 8 runs (2 to 6 atoms): 7 to 43 s each on 8 vCPUs (AMD EPYC).", "a search for forms and paths with the learned potential PET-MAD-S 1.6, which only proposes structures (95 atoms): 835 s on 8 vCPUs (AMD EPYC).", "a stretch of the search for the lowest path, which is many r²SCAN relaxations and elastic bands, in our DFT code, 2 runs (95 atoms): 2,051 to 2,814 s each on 16 vCPUs (AMD EPYC, Intel Xeon).", "a search for single sites' forms with the learned potential PET-MAD-S 1.6, which only proposes structures, 2 runs (95 to 96 atoms): 62 to 418 s each on 4 vCPUs (AMD EPYC, Intel Xeon).", "r²SCAN relaxations of one site, in our DFT code, 2 runs (95 to 96 atoms): 130 to 261 s each on 8 vCPUs (AMD EPYC, Intel Xeon)."]}